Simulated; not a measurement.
{"formula": "Ti2AuAl", "space_group": "P4/mmm", "property": "altermagnetism and spin splitting", "method": {"name": "r²SCAN", "program": "dft", "known_error": "Its classing of a given order agreed with a second analysis for all 137 antiferromagnets in our tests, so it is as sure as the calculated order and structure."}, "notes": ["The values leave out spin–orbit coupling.", "The remaining notes are on the crystal's structure and ground state.", "r²SCAN can give a metal moments that are too large, or that the real one lacks, and can choose the wrong order."], "values": {"is_altermagnet": false, "largest_spin_moment_within_a_sphere_μB": 0.75}, "structure": {"cell": {"a": 2.88, "c": 7.985}, "sites": [["Ti", "2g", 0, 0, 0.2518], ["Au", "1c", 0.5, 0.5, 0], ["Al", "1d", 0.5, 0.5, 0.5]], "relaxed_in": "r²SCAN", "starting_structure": "a calculated one from the Alexandria database"}, "ground_state": {"method": "r²SCAN", "program": "dft", "energy_above_hull_meV_per_atom": 71, "magnetic_order": "antiferromagnetic"}, "notes_on_the_results": {"notes": ["In the calculated order, spins are parallel out to 3.96 Å, and opposed in all of the Ti–Ti pairs at 4.02 Å and in none at 4.07 Å. The real crystal's pattern can be another.", "It isn't an altermagnet, since a translation takes one spin's atoms to the other's, which makes the two spins' bands the same at every k-point. None of the orders that were searched is one.", "The remaining notes are on the crystal's structure and ground state.", "The crystal lies 71 meV per atom above another structure of this formula, one from OQMD in space group P4/mmm too but with its atoms arranged differently."]}}